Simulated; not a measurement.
{"formula": "CsRe(H3PO4)(HPO4)2", "space_group": "P-1", "property": "Bader charges", "method": {"name": "r²SCAN, with Bader's analysis of the density", "program": "our DFT code", "known_error": "In our tests on over 100 crystals, our DFT code's and VASP's mean charges of an element differed by 0.01 e in the median, and by about 0.3 e at most, in perchlorates, where our DFT code's match a calculation with all the electrons."}, "notes": ["Sites are numbered by element in the order of the structure's list, and are given only where an element's atoms differ by 0.05 e or more.", "A Bader charge is not an oxidation state: in a salt it's usually smaller, and in an alloy it also counts how the atoms share the space.", "Our own script averages the atoms' charges, and gives any maximum of the density on a bond between two like atoms of a non-metal or metalloid to those atoms.", "The values leave out spin–orbit coupling.", "The remaining notes are on the crystal's structure and ground state.", "The magnetic orders were compared without spin–orbit coupling, which is strong on Re, and can change which is lowest.", "r²SCAN can choose the wrong magnetic order, or give one to a crystal that really has none."], "caution": "The crystal's structure or ground state is in some doubt; see the notes after the results.", "structure": {"cell": {"a": 8.675, "b": 8.668, "c": 8.818, "alpha": 116.86, "beta": 102.05, "gamma": 97.34}, "sites": [["Cs", "2i", 0.1541, 0.2617, 0.4301], ["Re", "2i", 0.0605, 0.5418, 0.1412], ["H", "2i", 0.2035, 0.9744, 0.9825], ["H", "2i", 0.301, 0.9729, 0.7346], ["H", "2i", 0.4303, 0.7391, 0.3204], ["H", "2i", 0.4339, 0.3041, 0.9391], ["H", "2i", 0.443, 0.701, 0.7773], ["P", "2i", 0.1748, 0.2283, 0.8898], ["P", "2i", 0.2628, 0.7433, 0.9987], ["P", "2i", 0.3734, 0.7436, 0.5461], ["O", "2i", 0.0323, 0.2417, 0.7608], ["O", "2i", 0.1221, 0.5996, 0.8296], ["O", "2i", 0.1648, 0.3345, 0.0824], ["O", "2i", 0.1738, 0.0362, 0.8384], ["O", "2i", 0.2006, 0.6379, 0.4353], ["O", "2i", 0.2175, 0.9273, 0.0686], ["O", "2i", 0.2654, 0.6966, 0.15], ["O", "2i", 0.3338, 0.3219, 0.875], ["O", "2i", 0.3857, 0.9437, 0.6705], ["O", "2i", 0.4227, 0.7504, 0.9587], ["O", "2i", 0.4584, 0.6625, 0.655], ["O", "2i", 0.5114, 0.2568, 0.5685]], "relaxed_in": "r²SCAN", "starting_structure": "a calculated one from the Open Quantum Materials Database"}, "values": {"mean_charges_e": {"Cs": 0.94, "Re": 1.82, "H": 0.67, "P": 3.87, "O": -1.48}, "charges_of_unlike_sites_e": {"O1": -1.45, "O2": -1.44, "O3": -1.44, "O4": -1.53, "O5": -1.54, "O6": -1.47, "O7": -1.45, "O8": -1.46, "O9": -1.47, "O10": -1.52, "O11": -1.48, "O12": -1.45}, "mean_basin_volumes_Å3": {"Cs": 38.2, "Re": 12.4, "H": 1.4, "P": 2.9, "O": 17.3}}, "ground_state": {"method": "r²SCAN", "program": "our DFT code", "energy_above_hull_meV_per_atom": 0, "magnetic_order": "antiferromagnetic"}, "notes_on_the_results": {"notes": ["The basins leave out 2% of the cell, where the density is under 0.001 electrons per bohr³.", "The remaining notes are on the crystal's structure and ground state.", "Without a U, the gap in r²SCAN of a compound with moments on an open d shell can be several times too narrow."]}, "run_times": {"this_property": ["Our DFT code, r²SCAN single point with Bader charges (44 atoms, 96 k-points, spin-polarised): 4.5 min on 16 vCPUs (AMD EPYC)."]}}